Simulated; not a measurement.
{"formula": "Cs2MgSn3Se8", "space_group": "P2_12_12_1", "property": "relaxed structure and ground state", "method": {"name": "B3LYP", "program": "dft", "in_general": "The crystal is relaxed with density functional theory in a plane-wave PAW code, using B3LYP, a hybrid functional that was fitted to molecules, with a fifth of exact exchange, with spin. DFT starts from a learned potential's guess (PET-MAD or PET-OMat) where that lies near the starting structure, and from the starting structure too where the guess goes far. A few collinear magnetic orders are tried wherever a moment survives, and the relaxation keeps the starting symmetry unless such an order lowers it. All this is at 0 K, for perfectly ordered crystals, without zero-point energy, spin–orbit coupling, a Hubbard U or long-range dispersion forces. Here r²SCAN relaxes each crystal first and searches its magnetic orders. B3LYP then relaxes it again on a coarser k-mesh, and its energy is corrected to the usual mesh by the change that r²SCAN shows between the two. In HSE06, where we tested it, that leaves an error of about 2 meV per atom in an insulator, and up to 20 in a metal. Where both functionals give a crystal no moments and a gap of over 0.15 eV, and r²SCAN shows that the coarser mesh displaces its structure, that is corrected in the same way."}, "values": {"volume_Å3_per_atom": 41.22, "density_g_per_cm3": 3.68, "formation_energy_eV_per_atom": -0.885, "band_gap_eV": 2.73, "least_direct_gap_eV": 2.73, "magnetic_order": "none"}, "structure": {"cell": {"a": 8.165, "b": 14.618, "c": 19.337}, "sites": [["Cs", "4a", 0.1912, 0.2032, 0.1699], ["Cs", "4a", 0.2126, 0.8507, 0.0582], ["Mg", "4a", 0.0148, 1.0094, 0.3467], ["Sn", "4a", 0.0129, 0.4752, 0.6394], ["Sn", "4a", 0.2067, 0.4462, 0.9822], ["Sn", "4a", 0.2609, 0.4633, 0.3156], ["Se", "4a", 0.002, 0.0745, 0.9732], ["Se", "4a", -0.0081, 0.0981, 0.7623], ["Se", "4a", 0.0229, 0.928, 0.2259], ["Se", "4a", 0.0159, 0.885, 0.4426], ["Se", "4a", 0.2326, 0.6211, 0.1476], ["Se", "4a", 0.1863, 0.6136, 0.9357], ["Se", "4a", 0.2407, 0.8766, 0.8583], ["Se", "4a", 0.2986, 0.6296, 0.3602]], "relaxed_in": "B3LYP", "starting_structure": "a measured one from the Crystallography Open Database", "before_relaxation": {"space_group": "P2_12_12_1", "cell": {"a": 7.905, "b": 12.766, "c": 18.474}, "sites": [["Cs", "4a", 0.2457, 0.1827, 0.1551], ["Cs", "4a", 0.2492, 0.8699, 0.0535], ["Mg", "4a", 0.0204, 0.9972, 0.3473], ["Sn", "4a", 0.0065, 0.482, 0.6519], ["Sn", "4a", 0.2327, 0.4298, 0.9848], ["Sn", "4a", 0.2371, 0.4483, 0.3198], ["Se", "4a", 0.0085, 0.1151, 0.9523], ["Se", "4a", 0.0126, 0.1069, 0.7389], ["Se", "4a", 0.027, 0.8819, 0.2333], ["Se", "4a", 0.0344, 0.8746, 0.458], ["Se", "4a", 0.2313, 0.6232, 0.1569], ["Se", "4a", 0.2395, 0.6228, 0.9497], ["Se", "4a", 0.2435, 0.8651, 0.8513], ["Se", "4a", 0.2442, 0.6418, 0.3559]]}}, "measured": ["The calculation began from the structure of COD 4001811 (Morris et al., Chemistry of Materials, 2013, doi:10.1021/cm401817r)."], "notes_on_the_results": {"notes": ["Relaxed Cs₂MgSn₃Se₈: space group P2_12_12_1, 56 atoms in the primitive cell, 41.22 Å³ per atom, 3.68 g/cm³", "Neighbours: Cs1 has 8 Se at 3.83 to 4.52 Å [2 more Se at 4.97 to 5.08 Å]. Cs2 has 7 Se at 3.77 to 4.33 Å [1 more Se at 4.69 Å]. Mg has 4 Se (2 at 2.60, 1 at 2.61 and 1 at 2.62 Å) [MgSe₄ tetrahedron, angles 101 to 114°]. Sn1, Sn2 and Sn3 have 4 Se at 2.49 to 2.62 Å [SnSe₄ tetrahedron, angles 95 to 119°]. Se1 and Se8 have 2 Sn at 2.58 to 2.62 Å (84 to 100° apart) and 2 Cs at 4.04 to 4.52 Å. Se2 has 2 Sn at 2.57 and 2.62 Å (100° apart) and 1 Cs at 4.02 Å. Se3 has 1 Sn at 2.51 Å, 1 Mg at 2.62 Å and 3 Cs (1 at 3.77, 1 at 4.23 and 1 at 4.39 Å). Se4 and Se5 have 1 Sn at 2.49 to 2.52 Å, 1 Mg at 2.60 Å and 1 Cs at 3.78 to 3.83 Å. Se6 has 2 Sn at 2.61 and 2.62 Å (84° apart) and 3 Cs (1 at 3.90, 1 at 4.20 and 1 at 4.33 Å). Se7 has 1 Sn at 2.52 Å, 1 Mg at 2.61 Å and 2 Cs at 3.86 and 3.89 Å. The shortest Sn–Sn distance is 3.49 Å and Mg–Sn 3.88 Å.", "Formation energy: −0.885 eV per atom, from bcc Cs (space group Im-3m), hcp Mg (space group P6_3/mmc), grey Sn (space group Fd-3m) and trigonal Se (space group P3_121).", "Magnetism: no moments.", "r²SCAN had relaxed the crystal to 35.20 Å³ per atom.", "Band gap (B3LYP): 2.73 eV, direct, at Γ. On this structure r²SCAN's gap is 1.92 eV, and direct."]}, "run_times": {"this_calculation": ["The learned potential PET-MAD, first guess at the structure, which DFT may not use (56 atoms): 27 s on 4 vCPUs (AMD EPYC).", "r²SCAN single point, 2 runs (56 atoms): 52 s (6 k-points, spin-polarised) and 3.6 min (24 k-points) on 16 vCPUs (AMD EPYC).", "r²SCAN single point (56 atoms, 2 k-points): 40 s on 4 vCPUs (Intel Xeon).", "r²SCAN relaxation, 3 runs (56 atoms): from 53 s (6 k-points, 6 steps) to 2.5 min (24 k-points, 2 steps) on 16 vCPUs, summing to 4.3 min.", "B3LYP relaxation, 2 runs (56 atoms, 2 k-points): 99 s (2 steps) and 3.9 min (11 steps) on 32 vCPUs.", "r²SCAN single point with band energies, 2 runs (56 atoms, 6 k-points): 3.4 min (bands at 7 k-points) and 14 min (bands at 68 k-points) on 16 vCPUs (AMD EPYC).", "B3LYP single point (56 atoms, 2 k-points): 2.7 min on 32 vCPUs (Intel Xeon).", "Together these used 12 vCPU-hours."]}}